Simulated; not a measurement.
{"molecule": "IrF2", "what": "The cross section and rate for the ionisation of iridium difluoride by electrons, with its polarisability, in the gas", "formula": "F2Ir", "about": "Each species is calculated as one molecule in vacuum, in its lowest form found. Molecules are chosen to fill series, and some have never been made.", "series": ["The ions of MF2, in the gas", "The ions of IrFX, in the gas", "The ions of IrX2, in the gas", "The ions of IrOₙF2, in the gas", "The ions of IrHₙF2, in the gas", "The ions of IrH₂₋ₙFₙ, in the gas", "The ions of IrMe₂₋ₙFₙ, in the gas", "The ions of IrFₙ, in the gas", "The ions of IrF2Clₙ, in the gas", "The ions of IrF₂₋ₙClₙ, in the gas", "The ions of IrF₂₋ₙ(NH2)ₙ, in the gas", "The ions of IrF₂₋ₙ(OH)ₙ, in the gas"], "method": {"structure": "The lowest form found of the neutral, a quartet, from starts that the learned potential OrbMol-v2 proposed. It was relaxed in ωB97X-D3(BJ), in PySCF.", "cross_section": "The binary-encounter-Bethe (BEB) model of Kim and Rudd (Phys. Rev. A 50, 3954), a formula with no fitted constant, on the binding and kinetic energies of Hartree–Fock orbitals from PySCF 2.15.1. Those are in def2-TZVP. The level with the largest share (100%) of the orbital that ωB97X-D3(BJ)'s ion lacks is moved to ωB97M-V's vertical ionisation energy, as is any that lies above that, and the others keep Hartree–Fock's energies, which are often too deep. The rates depend strongly on those levels, so they're rougher than the peak. It's the total over all the ions that a collision gives, but leaves out excitation followed by autoionisation. Orbitals of like energies are listed together. Atoms beyond Ne have that basis uncontracted, and SBKJC core potentials, after Huo and Kim (Chem. Phys. Lett. 319, 576). Ionisation from those cores is left out.", "on_G₀W₀'s_levels": "The same sum, on ωB97X-D3(BJ)'s orbitals in that basis, with their binding energies from PySCF's G₀W₀ (density-fitted, by analytic continuation), and with no level moved. Each estimates a band of the photoelectron spectrum, without spin–orbit coupling, though beyond about 20 eV a real band often breaks up into satellites. Levels that DFT puts deeper than 40 eV only keep DFT's energies, and are marked so. A level's make-up is Löwdin's, in the free atoms' orbitals. Each spin has levels of its own, which only roughly stand for the ion's multiplets.", "dipole_and_polarisability": "ωB97M-V without its VV10 term, in PySCF, with all electrons in x2c-TZVPPall and diffuse functions. The polarisability is the electronic part alone, from the dipole in small static fields."}, "checks_against_measurements": ["On 1 measured peak cross section of a transition metal's compound, BEB on Hartree–Fock's levels is off by 0.30 Å² (2.0%), but that is too few to judge. BEB on G₀W₀'s levels is off by 9.7%.", "The rates, and the cross sections away from the peak, aren't checked.", "On 23 measured first photoelectron bands of transition metals' compounds (mostly closed shells), G₀W₀ is off by a mean of 0.25 eV (2.6%) and at most 0.7 eV, which passes the limit of 5% that was set beforehand. Their deeper levels aren't checked.", "On 16 measured polarisabilities (of hydrides, halides, three metallocenes and OsO4), ωB97M-V is off by a mean of 0.31 Å³ (3.6%), which passes the limit of 6% that was set beforehand, as do its trends. It had no case like this one, so this counts as unchecked."], "vertical_ionisation_energy_eV": {"ωB97M-V": 10.76, "PBE0-D3(BJ)": 10.53, "r²SCAN-D4": 10.16, "B2GP-PLYP-D3(BJ)": 10.62, "CCSD(T)": 10.57}, "Hartree–Fock_orbitals_[binding_eV,kinetic_eV,electrons]": [[11.5, 59.3, 2, "moved to the ionisation energy"], [11.9, 43.7, 1], [13.6, 83.3, 2], [14.1, 60.1, 2], [16.4, 80.2, 2], [16.9, 86.0, 2], [17.0, 76.6, 2], [17.6, 83.4, 2], [19.3, 69.6, 2], [19.4, 77.9, 1], [20.3, 75.8, 1], [41.7, 106.2, 3], [42.5, 103.8, 1], [66.2, 60.9, 3], [70.5, 59.7, 2], [73.0, 60.4, 1], [114.3, 46.1, 1], [118.2, 45.5, 1], [714.7, 1013.4, 4]], "BEB_cross_section_Å²": {"12 eV": 0.0938, "15 eV": 0.517, "20 eV": 1.63, "30 eV": 3.78, "50 eV": 5.82, "70 eV": 6.57, "100 eV": 6.85, "200 eV": 6.09, "500 eV": 3.94, "1000 eV": 2.49}, "its_peak": {"eV": 100, "Å²": 6.85}, "BEB_rate_coefficient_for_Maxwellian_electrons_m³_per_s": {"kT = 2 eV": {"value": 7.7e-17, "with_the_methods'_highest_and_lowest_ionisation_energies": [7.7e-17, 9.9e-17]}, "kT = 3 eV": {"value": 7.6e-16, "with_the_methods'_highest_and_lowest_ionisation_energies": [7.6e-16, 8.9e-16]}, "kT = 5 eV": {"value": 6e-15, "with_the_methods'_highest_and_lowest_ionisation_energies": [6e-15, 6.5e-15]}, "kT = 10 eV": {"value": 3.7e-14, "with_the_methods'_highest_and_lowest_ionisation_energies": [3.7e-14, 3.9e-14]}}, "on_G₀W₀'s_levels": {"G₀W₀_levels_[binding_eV,kinetic_eV,electrons,make-up]": [[9.9, 58.0, 2, "100% Ir 5d"], [11.0, 40.8, 1, "49% Ir 6s, 43% Ir 5d"], [11.2, 83.0, 2, "63% Ir 5d, 36% F 2p"], [11.7, 58.7, 2, "100% Ir 5d"], [14.6, 81.7, 2, "99% F 2p"], [15.3, 74.6, 2, "82% F 2p"], [15.4, 86.7, 4, "98% F 2p"], [16.6, 70.2, 2, "64% F 2p, 36% Ir 5d"], [17.5, 78.8, 1, "77% F 2p"], [18.1, 78.2, 1, "71% F 2p, 22% Ir 5d"], [36.2, 107.7, 3, "95% F 2s"], [36.9, 104.7, 1, "87% F 2s"], [60.3, 61.0, 3, "99% Ir 5p", "DFT's"], [61.6, 60.6, 2, "100% Ir 5p", "DFT's"], [63.8, 60.6, 1, "98% Ir 5p", "DFT's"], [104.6, 46.8, 2, "100% Ir 5s", "DFT's"], [673.7, 1012.9, 4, "100% F 1s", "DFT's"]], "BEB_cross_section_Å²": {"10 eV": 0.00871, "12 eV": 0.302, "15 eV": 1.08, "20 eV": 2.76, "30 eV": 5.25, "50 eV": 7.49, "70 eV": 8.24, "100 eV": 8.42, "200 eV": 7.29, "500 eV": 4.63, "1000 eV": 2.9}, "its_peak": {"eV": 92, "Å²": 8.43}, "BEB_rate_coefficient_for_Maxwellian_electrons_m³_per_s": {"kT = 2 eV": 1.8e-16, "kT = 3 eV": 1.5e-15, "kT = 5 eV": 1e-14, "kT = 10 eV": 5.3e-14}, "agreement": "Its first level, at 9.90 eV, is 8% below ωB97M-V's vertical ionisation energy without its spin–orbit shift. Its peak is 23% above that on Hartree–Fock's levels, and its rate at kT = 3 eV is 95% above theirs."}, "in_ωB97M-V": {"dipole_moment_D": 0.0, "mean_polarisability_Å³": 4.98}, "atoms_in_ωB97X-D3(BJ)_Å": "Ir 0.000 0.000 0.000; F -0.990 -1.495 -0.453; F 0.991 1.494 0.453", "run_times": ["ωB97X-D3(BJ) relaxations of a neutral species, with its vibrations, and its single points in four functionals and with spin–orbit coupling, and its ions at that structure, its Hartree–Fock orbitals and its dipole in small fields, in PySCF (3 atoms): 451 s on 4 vCPUs (AMD EPYC).", "ωB97X-D3(BJ) single points of a neutral and its cation, with the neutral's Hartree–Fock orbitals and G0W0 levels, in PySCF (3 atoms): 23 s on 4 vCPUs (AMD EPYC)."]}